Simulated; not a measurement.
{"formula": "NiAl", "space_group": "R-3", "property": "Bader charges", "method": {"name": "r²SCAN, with Bader's analysis of the density", "program": "our DFT code", "known_error": "In our tests on over 100 crystals, our DFT code's and VASP's mean charges of an element differed by 0.01 e in the median, and by about 0.3 e at most, in perchlorates, where our DFT code's match a calculation with all the electrons."}, "notes": ["Sites are numbered by element in the order of the structure's list, and are given only where an element's atoms differ by 0.05 e or more.", "A Bader charge is not an oxidation state: in a salt it's usually smaller, and in an alloy it also counts how the atoms share the space.", "Our own script averages the atoms' charges, and gives any maximum of the density on a bond between two like atoms of a non-metal or metalloid to those atoms.", "Electrons between the atoms, as in an electride, count as an atom's unless the density has a maximum there."], "values": {"mean_charges_e": {"Ni": -1.86, "Al": 1.86}, "charges_of_unlike_sites_e": {"Ni1": -2.14, "Ni2": -1.88, "Ni3": -1.79, "Al1": 1.97, "Al2": 1.85, "Al3": 1.84}, "mean_basin_volumes_Å3": {"Ni": 17.9, "Al": 5.9}}, "structure": {"cell": {"a": 14.711, "c": 4.961}, "sites": [["Ni", "3a", 0, 0, 0], ["Ni", "18f", 0.0152, 0.4305, 0.3256], ["Ni", "18f", 0.0663, 0.8871, 0.3389], ["Al", "3b", 0, 0, 0.5], ["Al", "18f", 0.0141, 0.43, 0.8284], ["Al", "18f", 0.0686, 0.8893, 0.8346]], "relaxed_in": "r²SCAN", "starting_structure": "a guess, made by putting other elements into another crystal's structure, and relaxing or resizing it with learned potentials"}, "ground_state": {"method": "r²SCAN", "program": "our DFT code", "energy_above_hull_meV_per_atom": 42, "magnetic_order": "none"}, "notes_on_the_results": {"notes": ["The remaining notes are on the crystal's structure and ground state.", "The crystal lies 42 meV per atom above another structure of this formula, a measured one (COD 9008802) in space group Pm-3m."]}, "run_times": {"this_property": ["Our DFT code, r²SCAN single point with Bader charges (26 atoms, 350 k-points): 33 s on 16 vCPUs (AMD EPYC)."]}}